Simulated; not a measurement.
{"material": "amorphous SiO₂/largely crystalline HfO₂ with an oxide layer of Cs", "family": "dipole layers between amorphous silica and largely crystalline hafnia", "design": {"dopant": "Cs", "codopant": null, "share": 50}, "added_cations_1e14_per_cm2": {"Cs": 7.26}, "method": "Learned potentials made this structure. NEP89 quenched the two films, and PET-MAD relaxed them, and then, with every mass set to 25 u, melted the middle of the stack at 5000 K, held it at 3200 K for 4.5 ps, cooled it to 1400 K in 9 ps and then to 100 K, and relaxed it. r²SCAN at 500 eV (PAW, Γ point, dipole correction) then relaxed it for up to 12 steps, towards 0.12 eV/Å. Atoms tagged 0 stayed where the potentials put them, and those tagged 2 moved as one body. The undoped stacks' and crystalline oxides' values were calculated beforehand in the DFT code, with the same PAW files. A threshold shift is the vacuum step of a blank, which is the same stack with a layer of HfO₂, less this stack's.", "check_against_measurements": "This method missed its check: for six elements, differences between mean shifts were 0.32 V off, where 0.25 was allowed and predicting no change gives 0.44. That supports a large change's direction, and not its size. The other quantities are unchecked. No measured shift was compared for Cs.", "limits": "There is no silicon channel, gate metal or fixed charge, and the layer was put at the interface by hand. The potentials have no explicit long-range electrostatics. PET-MAD's energies favour large dipoles more than r²SCAN's do, so it probably exaggerates differences between layers. The slab's free faces can set its gap. The melt's height is fixed by an assumed volume for each oxide, which the added thickness mostly repeats.", "note": "This is one small glass. Its step scatters from glass to glass by 0.6 to 1.2 V, depending on the layer, so only the mean of many is a prediction. A state's shares are as the DFT code divides it among the atoms, and another division would give other shares.", "zero_of_the_shifts": "The blank only adds HfO₂ to HfO₂, which should shift nothing, yet its vacuum step lies 0.26 ± 0.05 V from that of the stack with no layer, for an unknown cause. So the zero of these shifts is unsure by about that much, and those from the blank were mostly more negative than the measured ones.", "threshold_shift_of_all_cells_V": {"mean": -2.41, "standard_error": 0.131, "cells": 118, "mean_from_the_stack_with_no_layer": -2.133}, "r2SCAN": {"vacuum_step_hafnia_less_silica_eV": 1.353, "slab_gap_eV": 1.667, "highest_filled_state_shares": {"O": 0.96, "Si": 0.0, "Hf": 0.04, "Cs": 0.0}, "lowest_empty_state_shares": {"O": 0.51, "Si": 0.41, "Hf": 0.0, "Cs": 0.08}, "threshold_shift_V": -2.902, "largest_force_left_eV_per_angstrom": 0.052, "dopants": {"Cs": {"effective_coordination_number": 4.36, "oxygen_bond_angstrom": 2.955, "share_of_its_oxygens_on_Si": 0.25, "share_of_its_oxygens_on_Hf": 0.75}}, "Si_O_Si_bridges": 46, "oxygens_on_one_Si": 3, "O_O_bonds": 0}, "structure_from_the_learned_potentials": {"cell_angstrom": [10.5, 10.5, 31.0], "elements": "O O Si O O O O O O O Si O O O Si Si O O Si Si O O Si Si O O Si O Si Si O Si Si Si Si Si O Si Si O Si O Si O O O O O Si O O O O O O Si O O O O O O O Si O O Si O O O O O Hf O O Hf O O O O O Hf Hf Hf O Hf O O O O Hf O O O Hf O O Hf Hf O O O O O O O Hf O O O Hf Hf Hf O O O O O O O O Hf O O O Hf Hf Hf O Hf O Hf O O Hf O O O O Hf Hf Hf O O Cs O Cs O Cs Cs Cs Cs Cs O O Cs", "tags": "010111010010110100001001011111000111000000000101000011110111110111111000211212212211112222212211112211211212211121122121221121121222211211221221111111111111", "positions_angstrom": [[8.918, 8.432, 8.562], [2.499, 6.923, 11.091], [9.775, 1.052, 7.328], [5.629, 0.413, 11.342], [7.729, 7.542, 10.821], [4.252, 8.705, 12.322], [4.837, 8.443, 8.16], [10.154, 10.364, 13.305], [6.283, 1.078, 8.776], [0.777, 1.049, 6.741], [5.381, 9.901, 12.659], [5.702, 6.305, 5.732], [9.957, 8.796, 10.996], [4.993, 6.616, 10.168], [7.134, 6.383, 6.604], [0.345, 9.716, 11.92], [3.78, 4.45, 5.477], [2.109, 9.531, 5.616], [1.842, 8.138, 6.458], [5.511, 2.351, 8.13], [6.741, 9.006, 12.768], [2.535, 3.349, 7.43], [4.111, 5.93, 6.128], [7.919, 3.785, 10.565], [6.579, 3.515, 7.908], [8.596, 7.319, 13.431], [0.554, 1.524, 9.944], [4.023, 4.985, 11.915], [7.406, 7.542, 12.459], [8.587, 8.703, 10.101], [4.159, 5.885, 7.751], [8.142, 3.76, 7.63], [2.794, 3.078, 9.0], [10.042, 1.358, 13.869], [2.56, 5.303, 11.21], [0.004, 3.761, 11.828], [8.94, 2.442, 7.029], [2.239, 0.499, 6.314], [9.228, 8.556, 6.972], [8.087, 7.658, 6.202], [5.133, 6.892, 8.595], [8.111, 5.044, 6.604], [3.501, 2.99, 6.166], [4.367, 2.756, 9.199], [4.866, 2.257, 6.656], [0.731, 0.581, 11.202], [2.849, 6.98, 5.809], [6.497, 4.514, 10.81], [3.508, 9.333, 8.49], [3.264, 0.193, 7.596], [6.653, 6.576, 8.146], [2.259, 8.384, 8.026], [7.871, 10.136, 10.249], [1.234, 4.793, 12.098], [9.528, 1.525, 15.3], [2.959, 8.473, 11.406], [0.204, 7.961, 6.514], [2.447, 4.422, 9.86], [7.606, 2.191, 10.798], [6.169, 6.407, 12.576], [5.077, 0.189, 13.978], [1.705, 8.989, 12.346], [8.663, 4.085, 9.14], [6.804, 0.824, 10.309], [3.221, 9.407, 10.093], [8.973, 4.301, 11.753], [5.461, 5.624, 11.365], [2.024, 1.735, 9.382], [0.156, 2.983, 10.46], [9.102, 10.183, 6.719], [2.8, 1.732, 5.384], [9.939, 0.973, 8.948], [10.393, 8.072, 25.19], [10.419, 7.724, 20.152], [4.733, 2.78, 21.479], [6.893, 2.824, 25.192], [2.181, 2.727, 20.936], [1.646, 4.118, 25.564], [3.393, 1.349, 23.803], [8.562, 0.261, 21.935], [10.391, 9.324, 23.606], [3.393, 2.823, 25.19], [7.17, 5.556, 17.971], [8.931, 8.719, 19.258], [2.567, 0.161, 19.409], [6.969, 6.346, 21.2], [8.643, 1.679, 25.616], [3.393, 6.6, 23.804], [6.894, 6.599, 23.804], [8.641, 9.368, 25.564], [8.643, 5.487, 24.092], [0.472, 5.034, 19.397], [10.394, 6.602, 23.8], [1.642, 1.677, 25.614], [1.541, 8.988, 19.907], [7.272, 2.217, 20.369], [7.706, 7.097, 19.418], [10.349, 0.977, 21.406], [3.393, 8.073, 25.191], [5.143, 1.677, 25.616], [1.805, 8.036, 18.252], [6.434, 3.619, 17.662], [10.392, 1.35, 23.804], [5.034, 1.134, 19.544], [4.994, 5.976, 21.98], [5.144, 6.927, 25.616], [5.688, 3.112, 19.501], [6.892, 9.323, 23.608], [10.392, 4.074, 23.61], [6.168, 6.602, 16.743], [4.421, 8.12, 22.099], [0.294, 6.505, 18.017], [6.894, 8.072, 25.191], [8.733, 5.622, 21.902], [6.134, 8.199, 21.163], [5.139, 4.118, 25.565], [8.64, 4.119, 25.566], [9.604, 8.27, 17.514], [6.893, 1.35, 23.804], [7.43, 10.062, 19.24], [8.645, 6.927, 25.616], [5.143, 0.237, 24.091], [6.616, 4.919, 19.932], [9.974, 2.811, 20.95], [3.393, 4.073, 23.606], [3.428, 1.131, 20.936], [6.723, 0.445, 20.832], [1.642, 0.238, 24.089], [4.918, 10.402, 21.932], [5.143, 5.488, 24.092], [5.142, 9.367, 25.564], [8.642, 0.238, 24.091], [6.893, 4.072, 23.608], [1.672, 0.189, 21.94], [10.449, 4.691, 21.239], [1.641, 9.368, 25.562], [10.308, 10.35, 19.758], [1.706, 5.327, 21.986], [3.393, 9.322, 23.607], [10.393, 2.823, 25.192], [3.409, 4.256, 21.328], [1.642, 5.488, 24.092], [1.642, 6.927, 25.616], [9.038, 5.468, 17.432], [1.357, 9.423, 15.953], [1.279, 5.9, 16.498], [7.521, 9.027, 15.637], [4.012, 4.339, 19.463], [3.859, 6.453, 15.092], [2.145, 3.206, 17.773], [6.061, 2.702, 14.774], [4.846, 8.755, 18.348], [9.075, 2.29, 18.147], [3.098, 8.081, 20.797], [0.036, 2.633, 13.057], [9.662, 5.219, 14.776]]}, "structure_after_r2SCAN": {"cell_angstrom": [10.5, 10.5, 31.0], "elements": "O O Si O O O O O O O Si O O O Si Si O O Si Si O O Si Si O O Si O Si Si O Si Si Si Si Si O Si Si O Si O Si O O O O O Si O O O O O O Si O O O O O O O Si O O Si O O O O O Hf O O Hf O O O O O Hf Hf Hf O Hf O O O O Hf O O O Hf O O Hf Hf O O O O O O O Hf O O O Hf Hf Hf O O O O O O O O Hf O O O Hf Hf Hf O Hf O Hf O O Hf O O O O Hf Hf Hf O O Cs O Cs O Cs Cs Cs Cs Cs O O Cs", "tags": "010111010010110100001001011111000111000000000101000011110111110111111000211212212211112222212211112211211212211121122121221121121222211211221221111111111111", "positions_angstrom": [[8.918, 8.432, 8.562], [2.502, 6.927, 11.083], [9.775, 1.052, 7.328], [5.655, 0.382, 11.351], [7.75, 7.549, 10.821], [4.278, 8.714, 12.301], [4.837, 8.443, 8.16], [10.138, 10.399, 13.322], [6.283, 1.078, 8.776], [0.777, 1.049, 6.741], [5.42, 9.884, 12.693], [5.702, 6.305, 5.732], [9.973, 8.829, 11.001], [4.996, 6.62, 10.158], [7.134, 6.383, 6.604], [0.352, 9.737, 11.962], [3.78, 4.45, 5.477], [2.109, 9.531, 5.616], [1.842, 8.138, 6.458], [5.511, 2.351, 8.13], [6.782, 8.984, 12.786], [2.535, 3.349, 7.43], [4.111, 5.93, 6.128], [7.915, 3.792, 10.577], [6.579, 3.515, 7.908], [8.621, 7.213, 13.413], [0.546, 1.531, 9.962], [4.02, 4.97, 11.88], [7.425, 7.511, 12.467], [8.605, 8.713, 10.118], [4.159, 5.885, 7.751], [8.142, 3.76, 7.63], [2.794, 3.078, 9.0], [9.836, 1.387, 13.83], [2.554, 5.304, 11.21], [-0.014, 3.758, 11.863], [8.94, 2.442, 7.029], [2.239, 0.499, 6.314], [9.228, 8.556, 6.972], [8.087, 7.658, 6.202], [5.133, 6.892, 8.595], [8.111, 5.044, 6.604], [3.501, 2.99, 6.166], [4.367, 2.756, 9.199], [4.866, 2.257, 6.656], [0.741, 0.586, 11.209], [2.849, 6.98, 5.809], [6.488, 4.521, 10.769], [3.508, 9.333, 8.49], [3.264, 0.193, 7.596], [6.653, 6.576, 8.146], [2.259, 8.384, 8.026], [7.89, 10.149, 10.226], [1.232, 4.785, 12.092], [9.051, 1.614, 15.121], [2.968, 8.478, 11.42], [0.204, 7.961, 6.514], [2.441, 4.426, 9.844], [7.607, 2.194, 10.782], [6.172, 6.406, 12.554], [5.107, 0.171, 14.006], [1.716, 9.0, 12.349], [8.663, 4.085, 9.14], [6.81, 0.822, 10.32], [3.207, 9.402, 10.082], [8.958, 4.304, 11.76], [5.453, 5.619, 11.363], [2.005, 1.745, 9.366], [0.141, 2.982, 10.486], [9.102, 10.183, 6.719], [2.8, 1.732, 5.384], [9.939, 0.973, 8.948], [10.658, 8.464, 25.451], [10.692, 8.107, 20.385], [4.991, 3.148, 21.758], [7.158, 3.216, 25.453], [2.451, 3.115, 21.18], [1.911, 4.51, 25.825], [3.658, 1.741, 24.064], [8.828, 0.637, 22.186], [10.656, 9.716, 23.867], [3.658, 3.215, 25.451], [7.376, 5.949, 18.271], [9.174, 9.12, 19.55], [2.808, 0.537, 19.618], [7.23, 6.734, 21.49], [8.908, 2.07, 25.878], [3.658, 6.992, 24.066], [7.159, 6.991, 24.065], [8.906, 9.759, 25.825], [8.908, 5.879, 24.352], [0.579, 5.418, 19.648], [10.659, 6.994, 24.062], [1.907, 2.068, 25.876], [1.812, 9.342, 20.138], [7.545, 2.599, 20.634], [7.979, 7.471, 19.694], [10.621, 1.346, 21.675], [3.658, 8.465, 25.452], [5.408, 2.069, 25.877], [2.019, 8.427, 18.43], [6.702, 3.992, 17.964], [10.657, 1.742, 24.065], [5.267, 1.553, 19.777], [5.246, 6.366, 22.236], [5.409, 7.319, 25.877], [5.947, 3.505, 19.813], [7.157, 9.714, 23.869], [10.657, 4.466, 23.871], [6.291, 6.984, 17.113], [4.678, 8.516, 22.363], [0.455, 6.871, 18.249], [7.159, 8.464, 25.452], [9.0, 6.009, 22.17], [6.394, 8.594, 21.431], [5.404, 4.51, 25.826], [8.904, 4.511, 25.827], [9.808, 8.724, 17.78], [7.158, 1.742, 24.065], [7.689, 10.474, 19.542], [8.91, 7.318, 25.878], [5.408, 0.629, 24.352], [6.888, 5.297, 20.237], [10.241, 3.168, 21.203], [3.658, 4.465, 23.867], [3.679, 1.51, 21.181], [7.0, 0.838, 21.149], [1.907, 0.629, 24.35], [5.166, 10.793, 22.178], [5.408, 5.879, 24.353], [5.407, 9.759, 25.826], [8.906, 0.63, 24.352], [7.158, 4.464, 23.869], [1.953, 0.572, 22.182], [10.688, 5.055, 21.533], [1.906, 9.76, 25.823], [10.584, 10.73, 20.005], [1.958, 5.709, 22.226], [3.658, 9.714, 23.868], [10.658, 3.215, 25.453], [3.677, 4.645, 21.627], [1.907, 5.88, 24.353], [1.907, 7.319, 25.877], [9.198, 5.944, 17.566], [1.391, 10.387, 16.69], [1.433, 6.111, 16.804], [7.81, 8.962, 15.686], [4.274, 4.754, 19.754], [3.852, 7.02, 15.72], [2.38, 3.616, 18.178], [6.087, 2.494, 15.485], [5.146, 9.243, 18.608], [9.288, 2.665, 18.403], [3.384, 8.484, 21.026], [0.011, 2.626, 13.079], [9.908, 5.3, 14.986]]}, "run_times": ["melt and quench of 2 cells with the learned potential PET-MAD, 64 runs (156 atoms): 2,062 to 5,764 s each on 4 vCPUs (AMD EPYC, Intel Xeon).", "r²SCAN relaxation, 125 runs (156 atoms): 145 to 1,074 s each on 16 vCPUs (AMD EPYC, Intel Xeon).", "HSE06 single point, 4 runs (156 atoms): 440 to 993 s each on 16 vCPUs (AMD EPYC, Intel Xeon)."]}